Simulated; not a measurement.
{"formula": "Rb2PuO4", "space_group": "I4/mmm", "property": "magnetic ordering temperature, exchange couplings and magnons", "method": {"name": "r²SCAN+U (U = 1 eV on Pu) fit to collinear orders' energies, with a classical Monte Carlo", "program": "The DFT code and UppASD 6.0.2", "known_error": "Our tests had too few crystals with such spins to give its error."}, "notes": ["The couplings are from the energies of collinear orders, with the relaxed crystal held. 14 runs were made, in cells of up to 28 atoms. The k-meshes have 16 to 36 points. The order's distortion, which is averaged out of the structure, is left out of these runs too. It lowers the calculated order, so the model can understate that order's stability and its ordering temperature.", "The Curie–Weiss temperature is much rougher than an ordering temperature, and can have the wrong sign where couplings compete.", "With the same couplings, quantum spins S would have mean-field and Curie–Weiss temperatures (S + 1)/S times as large as these classical ones.", "With a U the couplings and magnons may still be too strong. Classical spins order too low, which can hide that in the temperature.", "The remaining notes are on the crystal's structure and ground state.", "r²SCAN+U can choose the wrong magnetic order, or give one to a crystal that really has none."], "caution": "Some of these results are doubtful; see the notes after them.", "structure": {"cell": {"a": 4.361, "c": 13.718}, "sites": [["Rb", "4e", 0, 0, 0.3509], ["Pu", "2a", 0, 0, 0], ["O", "4c", 0, 0.5, 0], ["O", "4e", 0, 0, 0.137]], "relaxed_in": "r²SCAN+U (U = 1 eV on Pu)", "starting_structure": "a calculated one from the Materials Project"}, "values": {"neel_temperature_K": null}, "ground_state": {"method": "r²SCAN+U", "program": "dft", "energy_above_hull_meV_per_atom": 0, "magnetic_order": "antiferromagnetic"}, "notes_on_the_results": {"notes": ["Because of the f moments of Pu, none of the figures below is given as a value.", "They are fitted to E = −Σ J e·e over pairs of unit vectors, so a positive J favours parallel spins. There are 4 couplings, out to 8.7 Å, which take in those of longer bonds. The fit misses the energies by 0.01 meV per spin, where those energies span 16 meV per spin. The spins are Pu 2.0 μB, by the orders' net moments. Spin–orbit coupling is left out, and the functional describes the f moments of Pu badly, so what follows may be far from the truth.", "The chief couplings in meV, each with the first atom's number of such neighbours and how their spins lie: Pu–Pu −3.94 (4 at 4.36 Å, opposed), +0.08 (4 at 6.17 Å, parallel), 0.00 (8 at 7.52 Å, half opposed), −0.04 (4 at 8.72 Å, parallel).", "All of one atom's couplings add up to: Pu +15.9 meV. In such a sum each counts as positive where it favours this order. In the model, parallel spins lie 16 meV per spin above this order, with the structure held.", "In the model this order is stable against every small turn, so no spiral, canting or other order lies lower.", "In a classical Monte Carlo (UppASD) it orders at 26 K, against 61 K in mean field. In one direction its order has next to no stiffness, since its layers or chains are hardly coupled or since couplings cancel, and a lone layer or chain of such spins never quite orders. So the Monte Carlo's figure is only an estimate: the temperature at which the order spreads across the finite sample that was simulated, or across one of its layers. Whether and where the real crystal orders would depend on its anisotropy and on quantum fluctuations, which are left out. The Curie–Weiss temperature is −60 K for these classical spins.", "Magnons, by UppASD's linear spin-wave theory without anisotropy: their band is 16 meV wide, and long waves travel at 7.4 km/s in the fastest direction. The long waves' speed in the slowest direction couldn't be settled.", "The remaining notes are on the crystal's structure and ground state.", "The ground state's moments on plutonium are the spins alone, without the orbital moments that spin–orbit coupling brings. The real moments on plutonium, and their order, may be quite different, or they may vanish.", "An order of the f orbitals strains the crystal by up to 0.3% and shifts atoms by up to 0.03 Å, which is averaged out in the structure that is given."]}, "run_times": {"this_property": ["r²SCAN+U single point, 10 runs (spin-polarised): from 29 s (14 atoms, 32 k-points) to 3.0 min (28 atoms, 24 k-points) on 4 vCPUs (Intel Xeon), summing to 14 min.", "r²SCAN+U single point, 4 runs (28 atoms, spin-polarised): from 25 s to 45 s (both of those: 24 k-points) on 16 vCPUs (Intel Xeon), summing to 2.3 min.", "UppASD, classical Heisenberg Monte Carlo temperature scan with the model's ground state and spin waves (2 spins and 20 couplings per cell, supercells of some thousands of spins): 30 s on 16 vCPUs (AMD EPYC).", "Together these used 99 vCPU-minutes."]}}